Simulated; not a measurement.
{"formula": "Ba3Pb2Cl10", "space_group": "R-3m", "property": "refractive index and optical absorption", "method": {"name": "r²SCAN with spin–orbit coupling, by independent particles, with the shift that would give HSE06's gap without the coupling, and without excitons, local fields or phonons", "program": "dft", "known_error": "In our tests it missed 15 measured gaps of compounds of Tl, Pb or Bi by 0.4 eV on average, mostly too low, and eight refractive indices were 4% too high."}, "notes": ["Each transition is smeared by 0.1 eV, which limits how well an onset is placed.", "In our tests on five halides of Tl or Pb, HSE06's gap with the coupling was 0.4 to 1.0 eV narrower than the measured one.", "The remaining notes are on the crystal's structure and ground state.", "Without spin–orbit coupling, the gap in r²SCAN+rVV10 of a halide of Tl or Pb is typically about 10% too narrow.", "With spin–orbit coupling a gap in r²SCAN+rVV10 is usually too narrow, so it needn't be nearer the real one than the gap without."], "structure": {"cell": {"a": 5.076, "c": 61.628}, "sites": [["Ba", "3a", 0, 0, 0], ["Ba", "6c", 0, 0, 0.4028], ["Pb", "6c", 0, 0, 0.1978], ["Cl", "6c", 0, 0, 0.0516], ["Cl", "6c", 0, 0, 0.1502], ["Cl", "6c", 0, 0, 0.2462], ["Cl", "6c", 0, 0, 0.3512], ["Cl", "6c", 0, 0, 0.4542]], "relaxed_in": "r²SCAN+rVV10", "starting_structure": "a calculated one, made by putting other elements into a structure from the Materials Project or the Crystallography Open Database and relaxing it with the learned potential PET-OMat"}, "values": {"refractive_index_at_long_wavelengths": 1.88, "electronic_permittivity": 3.54, "refractive_index_at_589_nm": 1.93, "birefringence_at_long_wavelengths": 0.003, "birefringence_at_589_nm": 0.002, "abbe_number": 23, "onset_of_direct_absorption_at_1_per_μm_eV": 4.34, "onset_above_band_gap_eV": 0.37, "onset_of_direct_absorption_at_10_per_μm_eV": 4.51, "direct_absorption_at_589_nm_per_μm": 0, "efficiency_of_an_ideal_solar_cell_0.5_μm_thick_by_direct_absorption_percent": 0.0}, "ground_state": {"method": "r²SCAN+rVV10", "program": "dft", "energy_above_hull_meV_per_atom": 27, "magnetic_order": "none"}, "notes_on_the_results": {"notes": ["Every transition is moved up by 0.56 eV, which without the coupling would make the least direct gap 5.07 eV, as in HSE06. The coupling narrows r²SCAN's least direct gap by 0.99 eV, to 3.52 eV, which the shift makes 4.08 eV. It narrows r²SCAN's band gap by 0.98 eV, and the same change turns the 4.95 eV in HSE06 into 3.97 eV.", "The polarisations' onsets lie close together: their spread, from where one reaches 1 per μm to where all do, is 0.01 eV.", "Up to 11 eV, the mean ε₂, smoothed by 0.1 eV, has peaks of 4.0 at 5.0 eV, 3.8 at 7.7 eV and 4.1 at 8.7 eV.", "Without the coupling, by the same functional and shift, absorption would reach 1 per μm at 5.07 eV, which is 0.12 eV above its band gap of 4.95 eV; the spread between polarisations would be 0.09 eV; the index at 589 nm would be 1.90; the Abbe number would be 28.5; a film's efficiency would be 0.0%."]}, "run_times": {"this_property": ["r²SCAN single point, 2 runs (15 atoms): 5 s (25 k-points) and 13 s (121 k-points) on 4 vCPUs.", "r²SCAN single point with band energies, 2 runs (15 atoms, 25 k-points): 10 s (bands at 22 k-points) and 18 s (bands at 27 k-points) on 4 vCPUs.", "HSE06 single point with band energies (15 atoms, 16 k-points, bands at 4 k-points): 18 s on 16 vCPUs (AMD EPYC).", "r²SCAN+SOC single point with band energies (15 atoms, 25 k-points, with a search for the band edges over many further k-points): 12 s on 16 vCPUs (AMD EPYC).", "r²SCAN+SOC single point with independent-particle optics (15 atoms, 64 k-points, 1,728-point k-mesh for the optics, 320 bands): 8.3 min on 16 vCPUs (AMD EPYC).", "r²SCAN single point with independent-particle optics (15 atoms, 64 k-points, 1,728-point k-mesh for the optics, 160 bands): 58 s on 16 vCPUs (AMD EPYC).", "r²SCAN single point with independent-particle optics (15 atoms, 49 k-points, 160 bands, k·p interpolation between the k-points): 37 s on 4 vCPUs (AMD EPYC).", "Together these used 2.7 vCPU-hours."]}}